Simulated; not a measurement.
{"formula": "Ba2ZnCoO2Te2", "space_group": "P3m1", "property": "orbital make-up of the electronic states", "method": {"name": "r²SCAN+rVV10, with Löwdin's projections of the states", "program": "our DFT code", "known_error": "In our tests on 61 crystals, our DFT code and VASP agreed within 0.05 eV on a centre and 1 point on a share nine times in ten, but another choice of orbitals often changes a share by 10 to 60% of itself, and typically moves a centre by 0.1 eV, or by 0.3 for an early metal's d and 0.7 for a metal's p."}, "notes": ["Our DFT code projects the states on free atoms' orbitals, made orthogonal by Löwdin's method, and our own script averages over energy, so counts and shares are approximate.", "A shell's centre is the mean energy of the middle 80% of its filled states, over all its element's atoms, and its marks are the means around their 10% and 90% points. Its count includes its share of the bonds, so a formally empty shell has one too.", "What a shell has below the lowest energy that is counted, as in the 2s bands of N, O and F, is left out, so its count can be short.", "In our tests against measurement (in arXiv:1505.05245 and arXiv:2007.11150), r²SCAN put the d states of Zn and Cd 1.6 to 3.2 eV too high.", "Energies are from the valence-band top, and states are counted down to −12 eV, or −17 for Ba 5p, Zn 3d and Te 5s. A shell may have gaps between its marks, so its centre is a mean and needn't be a level. Weight in a distant band can pull a mark far out, and the centre too.", "The shares of the highest filled and the lowest empty state are means over any states that are degenerate with them. Those within 0.3 eV can differ, since a flatter band nearby can outweigh that state.", "The rest of the states lies in shells that aren't named, such as most elements' outer s, or in no orbital, as between the atoms. Most metals' empty p shells aren't projected on, so their neighbours' counts and shares take in part of that weight.", "The empty d shell of Ba is projected on for the shares, and not for the counts.", "The d shell of Ba is wide enough to take in part of the neighbours' states, so its weight in the filled states can be too high.", "These states are calculated without spin–orbit coupling, which would split Ba 5p and Te 5p.", "The remaining notes are on the crystal's structure and ground state.", "Without a U, the gap in r²SCAN+rVV10 of a compound with moments on an open d shell can be several times too narrow.", "r²SCAN+rVV10 can choose the wrong magnetic order, or give one to a crystal that really has none.", "r²SCAN puts the magnetic metals Cr, Fe and Co too low in energy beside many of their compounds, so this crystal's energy above the hull may be too high."], "caution": "The crystal's structure or ground state is in some doubt; see the notes after the results.", "values": {"filled_shells": {"Ba 5p": {"electrons_per_atom": 5.9, "centre_eV": -12.19, "lower_mark_eV": -12.6, "upper_mark_eV": -11.1}, "Zn 3d": {"electrons_per_atom": 9.9, "centre_eV": -6.72, "lower_mark_eV": -6.8, "upper_mark_eV": -6.3}, "Co 3d": {"electrons_per_atom": 7.5, "centre_eV": -2.34, "lower_mark_eV": -4.3, "upper_mark_eV": -0.3}, "O 2p": {"electrons_per_atom": 5.3, "centre_eV": -2.68, "lower_mark_eV": -4.5, "upper_mark_eV": -1.3}, "Te 5s": {"electrons_per_atom": 1.8, "centre_eV": -10.89, "lower_mark_eV": -12.0, "upper_mark_eV": -9.2}, "Te 5p": {"electrons_per_atom": 5.1, "centre_eV": -2.4, "lower_mark_eV": -4.5, "upper_mark_eV": -0.9}}, "shares_within_0.3_eV_of_the_valence_band_top_percent": {"Co 3d": 58, "Te 5p": 26, "O 2p": 10, "Ba 5d": 2, "the rest": 3}, "shares_within_0.3_eV_of_the_conduction_band_bottom_percent": {"Co 3d": 63, "Ba 5d": 13, "Te 5p": 8, "O 2p": 7, "the rest": 9}, "shares_of_the_highest_filled_state_percent": {"Co 3d": 49, "Te 5p": 34, "O 2p": 12, "Ba 5d": 1, "the rest": 3}, "shares_of_the_lowest_empty_state_percent": {"Co 3d": 64, "Ba 5d": 13, "O 2p": 7, "Te 5p": 6, "the rest": 10}}, "structure": {"cell": {"a": 4.293, "c": 12.559}, "sites": [["Ba", "1a", 0, 0, 0], ["Ba", "1b", "1/3", "2/3", 0.4944], ["Zn", "1c", "2/3", "1/3", 0.7021], ["Co", "1c", "2/3", "1/3", 0.2052], ["O", "1c", "2/3", "1/3", 0.0587], ["O", "1c", "2/3", "1/3", 0.5523], ["Te", "1a", 0, 0, 0.2797], ["Te", "1b", "1/3", "2/3", 0.785]], "relaxed_in": "r²SCAN+rVV10", "starting_structure": "a calculated one from the Open Quantum Materials Database"}, "ground_state": {"method": "r²SCAN+rVV10", "program": "our DFT code", "energy_above_hull_meV_per_atom": 59, "magnetic_order": "antiferromagnetic"}, "notes_on_the_results": {"notes": ["The highest energy at which Ba 5p holds most of the states is −11.59 eV, with no empty range between that and the next filled states.", "The remaining notes are on the crystal's structure and ground state.", "A non-collinear magnetic order, of which none was calculated, is likely to be lower.", "In its magnetic order, a distortion shifts atoms by up to 0.01 Å, which is averaged out in the structure that is given."]}, "run_times": {"this_property": ["Our DFT code, r²SCAN+rVV10 single point with density of states, 2 runs (32 atoms, 36 k-points, 392-point k-mesh for the density of states, spin-polarised): 13 to 16 min each on 16 vCPUs (AMD EPYC).", "Of these, the runs added for the analysis of the shells (methods run: r²SCAN+rVV10) used 3.6 vCPU-hours.", "Of these, the runs added for the analysis of the band edges (methods run: r²SCAN+rVV10) used 4.2 vCPU-hours.", "A calculation may also rest on runs that weren't added for it."]}}